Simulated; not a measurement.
{"material": "amorphous Ta₀.₇Al₀.₃O₁.₈₉N₀.₂₁ on 4H-SiC", "family": "amorphous insulators on GaN and silicon carbide", "design": {"channel": "4H-SiC", "host": "Ta", "guest": "Al", "share": 0.3, "nitrogen": 0.1}, "what": "one periodic stack of amorphous Ta₀.₇Al₀.₃O₁.₈₉N₀.₂₁ and 4H-SiC(0001), with two interfaces", "formula": "Al9Ta21C120H24N8O66Si120", "method": "Quenched from the melt with the learned potential PET-MAD, and partly relaxed in r²SCAN with the channel's inner planes held. The barriers use this stack's line-up, HSE06 edges for the channel, and dielectric-dependent PBE0 edges for the vibrating glass. The channel is two mirrored halves, whose backs are capped with hydrogen and face each other across a gap.", "check_against_measurements": {"summary": "Barriers for holes were compared with 18 photoemission values from three groups, mostly of simple oxides on GaN. A change of insulator within one group's values was 0.63 eV off, against 1.03 eV for predicting no change, but among the metal oxides alone it was hardly better than predicting no change. Barriers for electrons failed the same check (1.6 eV off, no better than no change), and oxynitrides, the interface's own dipole and the other properties are unchecked.", "properties": {"barrier for holes": {"bar": "missed, with an error in a change of 0.63 eV, where 0.5 was allowed and predicting no change gives 1.03", "least_change_taken_as_resolved": "0.65 eV"}}, "failed": {"barrier for electrons": "an error in a change of 1.63 eV, against a bar of 0.50 and 1.60 for predicting no change"}}, "known_limit": "Against 12 measured cases on GaN and SiC, ten of this method's conduction edges were within about 0.8 eV, as often high as low. MgO's was about 3 eV too low, and that of an oxide of Al and Ti 1.5 eV too high. So a change in the barrier for electrons between insulators was no better than predicting none.", "caveats": ["By our own rule, a cell is partly crystallised if its cations' strongest Bragg peak is over half a perfect crystal's. Glassy ones have 0.15 to 0.4 of it, and some lie between.", "The hybrid's gaps of these glasses can miss those of real films by about 2 eV either way. Silica's is 9.9 eV against a measured 8.9 (Afanas'ev and Stesmans, 2000), and MgO's barriers on GaN are 2.3 eV for holes and 0.1 for electrons, against a measured 1.2 and 2.8 (Supardan and colleagues, 2019)."], "quench_ps": 13.8, "partly_crystallised": false, "strongest_bragg_peak_of_the_cations": 0.195, "barriers_ev": {"electrons": 0.534, "holes": 1.596}, "r2scan_gap_at_one_k_point_ev": 2.829, "largest_force_left_ev_angstrom": 0.321, "structure_from_learned_potential": {"lattice_angstrom": [[9.228, 5.328, 0.0], [-9.228, 5.328, 0.0], [0.0, 0.0, 44.568]], "sites_fractional": [["Si", 0.9973, 0.5031, 0.6149], ["Si", 0.1635, 0.8362, 0.6135], ["Si", 0.9941, 0.9991, 0.6151], ["Si", 0.1648, 0.3386, 0.6157], ["Si", 0.3314, 0.6683, 0.6147], ["Si", 0.3344, 0.1689, 0.6142], ["Si", 0.4948, 0.4984, 0.6157], ["Si", 0.6642, 0.8368, 0.6145], ["Si", 0.4945, 0.9976, 0.615], ["Si", 0.6695, 0.341, 0.6159], ["Si", 0.8339, 0.671, 0.615], ["Si", 0.8334, 0.1697, 0.614], ["C", 0.1654, 0.6687, 0.6009], ["C", 0.332, 0.0015, 0.6], ["C", 0.1646, 0.1687, 0.6026], ["C", 0.3323, 0.5023, 0.6007], ["C", 0.4973, 0.8337, 0.6006], ["C", 0.5003, 0.3358, 0.6011], ["C", 0.6637, 0.6674, 0.6022], ["C", 0.831, 0.0016, 0.6001], ["C", 0.6635, 0.1683, 0.6024], ["C", 0.8337, 0.5046, 0.6005], ["C", 0.9979, 0.8362, 0.6], ["C", 0.9983, 0.3368, 0.6005], ["Si", 0.1663, 0.6667, 0.5584], ["Si", 0.3333, 0.0003, 0.5581], ["Si", 0.1661, 0.167, 0.559], ["Si", 0.3333, 0.5004, 0.5585], ["Si", 0.4994, 0.8332, 0.5583], ["Si", 0.5003, 0.3339, 0.5586], ["Si", 0.6659, 0.6665, 0.5589], ["Si", 0.833, 0.0001, 0.5581], ["Si", 0.6659, 0.167, 0.559], ["Si", 0.8335, 0.5008, 0.5584], ["Si", 0.9995, 0.8338, 0.5581], ["Si", 0.9998, 0.3341, 0.5584], ["C", 0.1667, 0.5, 0.5444], ["C", 0.3333, 0.8333, 0.5444], ["C", 0.1667, 1.0, 0.5444], ["C", 0.3333, 0.3333, 0.5444], ["C", 0.5, 0.6667, 0.5444], ["C", 0.5, 0.1667, 0.5444], ["C", 0.6667, 0.5, 0.5444], ["C", 0.8333, 0.8333, 0.5444], ["C", 0.6667, 1.0, 0.5444], ["C", 0.8333, 0.3333, 0.5444], ["C", 0.0, 0.6667, 0.5444], ["C", 0.0, 0.1667, 0.5444], ["Si", 0.1667, 0.5, 0.5019], ["Si", 0.3333, 0.8333, 0.5019], ["Si", 0.1667, 1.0, 0.5019], ["Si", 0.3333, 0.3333, 0.5019], ["Si", 0.5, 0.6667, 0.5019], ["Si", 0.5, 0.1667, 0.5019], ["Si", 0.6667, 0.5, 0.5019], ["Si", 0.8333, 0.8333, 0.5019], ["Si", 0.6667, 1.0, 0.5019], ["Si", 0.8333, 0.3333, 0.5019], ["Si", 0.0, 0.6667, 0.5019], ["Si", 0.0, 0.1667, 0.5019], ["C", 0.1667, 0.6667, 0.4877], ["C", 0.3333, 0.0, 0.4877], ["C", 0.1667, 0.1667, 0.4877], ["C", 0.3333, 0.5, 0.4877], ["C", 0.5, 0.8333, 0.4877], ["C", 0.5, 0.3333, 0.4877], ["C", 0.6667, 0.6667, 0.4877], ["C", 0.8333, 0.0, 0.4877], ["C", 0.6667, 0.1667, 0.4877], ["C", 0.8333, 0.5, 0.4877], ["C", 0.0, 0.8333, 0.4877], ["C", 0.0, 0.3333, 0.4877], ["Si", 0.1667, 0.6667, 0.4454], ["Si", 0.3333, 0.0, 0.4454], ["Si", 0.1667, 0.1667, 0.4454], ["Si", 0.3333, 0.5, 0.4454], ["Si", 0.5, 0.8333, 0.4454], ["Si", 0.5, 0.3333, 0.4454], ["Si", 0.6667, 0.6667, 0.4454], ["Si", 0.8333, 0.0, 0.4454], ["Si", 0.6667, 0.1667, 0.4454], ["Si", 0.8333, 0.5, 0.4454], ["Si", 0.0, 0.8333, 0.4454], ["Si", 0.0, 0.3333, 0.4454], ["C", 1.0, 0.5, 0.4314], ["C", 0.1667, 0.8333, 0.4314], ["C", 0.0, 0.0, 0.4314], ["C", 0.1667, 0.3333, 0.4314], ["C", 0.3333, 0.6667, 0.4314], ["C", 0.3333, 0.1667, 0.4314], ["C", 0.5, 0.5, 0.4314], ["C", 0.6667, 0.8333, 0.4314], ["C", 0.5, 1.0, 0.4314], ["C", 0.6667, 0.3333, 0.4314], ["C", 0.8333, 0.6667, 0.4314], ["C", 0.8333, 0.1667, 0.4314], ["Si", 1.0, 0.5, 0.3889], ["Si", 0.1667, 0.8333, 0.3889], ["Si", 0.0, 0.0, 0.3889], ["Si", 0.1667, 0.3333, 0.3889], ["Si", 0.3333, 0.6667, 0.3889], ["Si", 0.3333, 0.1667, 0.3889], ["Si", 0.5, 0.5, 0.3889], ["Si", 0.6667, 0.8333, 0.3889], ["Si", 0.5, 1.0, 0.3889], ["Si", 0.6667, 0.3333, 0.3889], ["Si", 0.8333, 0.6667, 0.3889], ["Si", 0.8333, 0.1667, 0.3889], ["C", 0.1667, 0.6667, 0.3748], ["C", 0.3333, 0.0, 0.3748], ["C", 0.1667, 0.1667, 0.3748], ["C", 0.3333, 0.5, 0.3748], ["C", 0.5, 0.8333, 0.3748], ["C", 0.5, 0.3333, 0.3748], ["C", 0.6667, 0.6667, 0.3748], ["C", 0.8333, 0.0, 0.3748], ["C", 0.6667, 0.1667, 0.3748], ["C", 0.8333, 0.5, 0.3748], ["C", 0.0, 0.8333, 0.3748], ["C", 0.0, 0.3333, 0.3748], ["H", 0.1667, 0.6667, 0.3508], ["H", 0.3333, 0.0, 0.3508], ["H", 0.1667, 0.1667, 0.3508], ["H", 0.3333, 0.5, 0.3508], ["H", 0.5, 0.8333, 0.3508], ["H", 0.5, 0.3333, 0.3508], ["H", 0.6667, 0.6667, 0.3508], ["H", 0.8333, 0.0, 0.3508], ["H", 0.6667, 0.1667, 0.3508], ["H", 0.8333, 0.5, 0.3508], ["H", 0.0, 0.8333, 0.3508], ["H", 0.0, 0.3333, 0.3508], ["Si", 0.0007, 0.4968, 0.0008], ["Si", 0.173, 0.838, 0.998], ["Si", 0.0002, 0.0011, 0.9999], ["Si", 0.1676, 0.3339, 0.0004], ["Si", 0.3329, 0.6661, 0.0], ["Si", 0.3355, 0.1646, 0.9985], ["Si", 0.5035, 0.5008, 0.0008], ["Si", 0.6697, 0.8334, 0.0009], ["Si", 0.5041, 0.0043, 0.9994], ["Si", 0.6688, 0.3335, 0.001], ["Si", 0.8331, 0.6675, 0.0007], ["Si", 0.837, 0.1663, 0.0009], ["C", 0.1673, 0.6683, 0.0133], ["C", 0.3367, 0.001, 0.014], ["C", 0.1701, 0.1672, 0.0131], ["C", 0.3357, 0.5008, 0.0137], ["C", 0.5009, 0.8346, 0.013], ["C", 0.5005, 0.3319, 0.0139], ["C", 0.6674, 0.667, 0.0152], ["C", 0.8344, 0.9995, 0.0153], ["C", 0.6695, 0.1679, 0.0142], ["C", 0.8345, 0.5005, 0.0143], ["C", 0.0034, 0.834, 0.0127], ["C", 0.0021, 0.3324, 0.0155], ["Si", 0.1668, 0.6674, 0.0561], ["Si", 0.3338, 0.0002, 0.0562], ["Si", 0.1673, 0.1667, 0.056], ["Si", 0.3336, 0.5001, 0.0564], ["Si", 0.5, 0.8338, 0.0561], ["Si", 0.4996, 0.3325, 0.0564], ["Si", 0.6668, 0.6669, 0.057], ["Si", 0.8337, 0.0, 0.0569], ["Si", 0.6669, 0.1668, 0.0566], ["Si", 0.8335, 0.5, 0.0567], ["Si", 0.001, 0.8336, 0.0559], ["Si", 0.0003, 0.3329, 0.057], ["C", 0.1667, 0.5, 0.0705], ["C", 0.3333, 0.8333, 0.0705], ["C", 0.1667, 1.0, 0.0705], ["C", 0.3333, 0.3333, 0.0705], ["C", 0.5, 0.6667, 0.0705], ["C", 0.5, 0.1667, 0.0705], ["C", 0.6667, 0.5, 0.0705], ["C", 0.8333, 0.8333, 0.0705], ["C", 0.6667, 1.0, 0.0705], ["C", 0.8333, 0.3333, 0.0705], ["C", 0.0, 0.6667, 0.0705], ["C", 0.0, 0.1667, 0.0705], ["Si", 0.1667, 0.5, 0.113], ["Si", 0.3333, 0.8333, 0.113], ["Si", 0.1667, 1.0, 0.113], ["Si", 0.3333, 0.3333, 0.113], ["Si", 0.5, 0.6667, 0.113], ["Si", 0.5, 0.1667, 0.113], ["Si", 0.6667, 0.5, 0.113], ["Si", 0.8333, 0.8333, 0.113], ["Si", 0.6667, 1.0, 0.113], ["Si", 0.8333, 0.3333, 0.113], ["Si", 0.0, 0.6667, 0.113], ["Si", 0.0, 0.1667, 0.113], ["C", 0.1667, 0.6667, 0.1271], ["C", 0.3333, 0.0, 0.1271], ["C", 0.1667, 0.1667, 0.1271], ["C", 0.3333, 0.5, 0.1271], ["C", 0.5, 0.8333, 0.1271], ["C", 0.5, 0.3333, 0.1271], ["C", 0.6667, 0.6667, 0.1271], ["C", 0.8333, 0.0, 0.1271], ["C", 0.6667, 0.1667, 0.1271], ["C", 0.8333, 0.5, 0.1271], ["C", 0.0, 0.8333, 0.1271], ["C", 0.0, 0.3333, 0.1271], ["Si", 0.1667, 0.6667, 0.1695], ["Si", 0.3333, 0.0, 0.1695], ["Si", 0.1667, 0.1667, 0.1695], ["Si", 0.3333, 0.5, 0.1695], ["Si", 0.5, 0.8333, 0.1695], ["Si", 0.5, 0.3333, 0.1695], ["Si", 0.6667, 0.6667, 0.1695], ["Si", 0.8333, 0.0, 0.1695], ["Si", 0.6667, 0.1667, 0.1695], ["Si", 0.8333, 0.5, 0.1695], ["Si", 0.0, 0.8333, 0.1695], ["Si", 0.0, 0.3333, 0.1695], ["C", 1.0, 0.5, 0.1835], ["C", 0.1667, 0.8333, 0.1835], ["C", 0.0, 0.0, 0.1835], ["C", 0.1667, 0.3333, 0.1835], ["C", 0.3333, 0.6667, 0.1835], ["C", 0.3333, 0.1667, 0.1835], ["C", 0.5, 0.5, 0.1835], ["C", 0.6667, 0.8333, 0.1835], ["C", 0.5, 1.0, 0.1835], ["C", 0.6667, 0.3333, 0.1835], ["C", 0.8333, 0.6667, 0.1835], ["C", 0.8333, 0.1667, 0.1835], ["Si", 1.0, 0.5, 0.226], ["Si", 0.1667, 0.8333, 0.226], ["Si", 0.0, 0.0, 0.226], ["Si", 0.1667, 0.3333, 0.226], ["Si", 0.3333, 0.6667, 0.226], ["Si", 0.3333, 0.1667, 0.226], ["Si", 0.5, 0.5, 0.226], ["Si", 0.6667, 0.8333, 0.226], ["Si", 0.5, 1.0, 0.226], ["Si", 0.6667, 0.3333, 0.226], ["Si", 0.8333, 0.6667, 0.226], ["Si", 0.8333, 0.1667, 0.226], ["C", 0.1667, 0.6667, 0.2401], ["C", 0.3333, 0.0, 0.2401], ["C", 0.1667, 0.1667, 0.2401], ["C", 0.3333, 0.5, 0.2401], ["C", 0.5, 0.8333, 0.2401], ["C", 0.5, 0.3333, 0.2401], ["C", 0.6667, 0.6667, 0.2401], ["C", 0.8333, 0.0, 0.2401], ["C", 0.6667, 0.1667, 0.2401], ["C", 0.8333, 0.5, 0.2401], ["C", 0.0, 0.8333, 0.2401], ["C", 0.0, 0.3333, 0.2401], ["H", 0.1667, 0.6667, 0.2641], ["H", 0.3333, 0.0, 0.2641], ["H", 0.1667, 0.1667, 0.2641], ["H", 0.3333, 0.5, 0.2641], ["H", 0.5, 0.8333, 0.2641], ["H", 0.5, 0.3333, 0.2641], ["H", 0.6667, 0.6667, 0.2641], ["H", 0.8333, 0.0, 0.2641], ["H", 0.6667, 0.1667, 0.2641], ["H", 0.8333, 0.5, 0.2641], ["H", 0.0, 0.8333, 0.2641], ["H", 0.0, 0.3333, 0.2641], ["O", 0.1591, 0.8503, 0.6503], ["Ta", 0.9871, 0.056, 0.8776], ["Ta", 0.9186, 0.4839, 0.8894], ["O", 0.668, 0.338, 0.9629], ["Ta", 0.5358, 0.5758, 0.8737], ["O", 0.6559, 0.852, 0.6513], ["O", 0.7615, 0.3437, 0.866], ["O", 0.5721, 0.998, 0.7558], ["N", 0.6914, 0.6204, 0.8082], ["Ta", 0.2633, 0.0933, 0.8541], ["N", 0.832, 0.4889, 0.8111], ["O", 0.2717, 0.0431, 0.8975], ["O", 0.6928, 0.3702, 0.6517], ["O", 0.4644, 0.4428, 0.8394], ["O", 0.0566, 0.9378, 0.8584], ["Ta", 0.9043, 0.3643, 0.8014], ["O", 0.9943, 0.63, 0.8595], ["Ta", 0.817, 0.0219, 0.6797], ["O", 0.6923, 0.0116, 0.9161], ["O", 0.4934, 0.677, 0.6982], ["O", 0.1508, 0.9717, 0.6964], ["Ta", 0.6002, 0.3965, 0.8168], ["O", 0.522, 0.4995, 0.9642], ["Ta", 0.3451, 0.0116, 0.9331], ["O", 0.8407, 0.3732, 0.7067], ["O", 0.84, 0.1619, 0.6506], ["O", 0.6807, 0.8364, 0.9642], ["O", 0.3416, 0.5635, 0.8547], ["O", 0.4347, 0.1139, 0.7121], ["Al", 0.1536, 0.9457, 0.7844], ["O", 0.5147, 0.0263, 0.9623], ["Ta", 0.6588, 0.9417, 0.8489], ["O", 0.8668, 0.0928, 0.77], ["O", 0.2609, 0.0466, 0.8143], ["O", 0.5411, 0.1581, 0.914], ["O", 0.4788, 0.2244, 0.851], ["Al", 0.9797, 0.3541, 0.7234], ["N", 0.1886, 0.2228, 0.8592], ["O", 0.1663, 0.3627, 0.6514], ["N", 0.6257, 0.8779, 0.8072], ["O", 0.157, 0.3389, 0.9638], ["Ta", 0.6708, 0.4942, 0.9406], ["Al", 0.4872, 0.8205, 0.6761], ["N", 0.5061, 0.3363, 0.7823], ["Ta", 0.9314, 0.0077, 0.7423], ["O", 0.6082, 0.7785, 0.8712], ["Ta", 0.8817, 0.6746, 0.8306], ["Ta", 0.0086, 0.3335, 0.9379], ["O", 0.873, 0.8976, 0.9052], ["O", 0.3262, 0.6671, 0.6525], ["O", 0.3244, 0.6594, 0.9632], ["O", 0.0559, 0.391, 0.8281], ["Ta", 0.8255, 0.5065, 0.6834], ["O", 0.4308, 0.6047, 0.9091], ["Ta", 0.3145, 0.0069, 0.6769], ["Al", 0.391, 0.399, 0.7643], ["N", 0.8603, 0.0699, 0.8518], ["Ta", 0.4084, 0.9586, 0.7355], ["O", 0.0048, 0.5105, 0.6523], ["Al", 0.6788, 0.1489, 0.9371], ["Al", 0.5924, 0.1926, 0.8752], ["O", 0.345, 0.8412, 0.9134], ["Ta", 0.4896, 0.5055, 0.6949], ["O", 0.8099, 0.6538, 0.9643], ["O", 0.3509, 0.8434, 0.7003], ["O", 0.4665, 0.9692, 0.6517], ["O", 0.4743, 0.5922, 0.765], ["N", 0.8357, 0.1631, 0.9625], ["O", 0.5529, 0.0267, 0.8599], ["O", 0.2585, 0.8988, 0.7618], ["O", 0.8488, 0.6817, 0.6515], ["O", 0.5605, 0.4612, 0.9051], ["Ta", 0.6385, 0.7264, 0.7842], ["O", 0.3461, 0.1605, 0.651], ["O", 0.9979, 0.4762, 0.9649], ["O", 0.1389, 0.4751, 0.7066], ["O", 0.643, 0.9699, 0.6971], ["O", 0.9673, 0.3858, 0.7624], ["O", 0.7264, 0.1934, 0.8051], ["O", 0.0029, 0.1735, 0.9137], ["O", 0.4776, 0.4807, 0.6525], ["Ta", 0.8232, 0.9775, 0.9379], ["N", 0.1048, 0.5024, 0.9079], ["O", 0.9846, 0.0008, 0.9639], ["O", 0.3698, 0.3775, 0.7245], ["O", 0.1001, 0.0385, 0.7592], ["O", 0.3408, 0.1499, 0.9616], ["O", 0.7328, 0.6293, 0.8629], ["O", 0.9647, 0.6831, 0.6985], ["O", 0.9362, 0.1616, 0.7129], ["O", 0.8317, 0.3051, 0.9176], ["Al", 0.6953, 0.0421, 0.7842], ["O", 0.2017, 0.8619, 0.9614], ["O", 0.6672, 0.5197, 0.7023], ["Ta", 0.2378, 0.3923, 0.8334], ["Ta", 0.2982, 0.6526, 0.9217], ["O", 0.9663, 0.9781, 0.6518], ["O", 0.8763, 0.9004, 0.7024], ["O", 0.2596, 0.3617, 0.7931], ["Al", 0.1601, 0.507, 0.6694], ["Al", 0.9833, 0.8369, 0.6776], ["O", 0.0019, 0.8058, 0.8021], ["O", 0.7902, 0.8229, 0.7564], ["O", 0.8426, 0.5623, 0.9149]]}, "structure_after_r2scan": {"lattice_angstrom": [[9.228, 5.328, 0.0], [-9.228, 5.328, 0.0], [0.0, 0.0, 44.568]], "sites_fractional": [["Si", 0.9949, 0.5009, 0.6148], ["Si", 0.1607, 0.8357, 0.6141], ["Si", 0.9913, 0.9983, 0.6148], ["Si", 0.1627, 0.3367, 0.6157], ["Si", 0.3283, 0.6663, 0.6143], ["Si", 0.3325, 0.1661, 0.6151], ["Si", 0.4928, 0.4966, 0.6166], ["Si", 0.6604, 0.8345, 0.6148], ["Si", 0.4914, 0.9966, 0.615], ["Si", 0.668, 0.3392, 0.6161], ["Si", 0.831, 0.6684, 0.6142], ["Si", 0.8296, 0.1659, 0.6139], ["C", 0.1626, 0.6681, 0.6012], ["C", 0.3288, 0.9997, 0.6002], ["C", 0.1634, 0.1673, 0.6029], ["C", 0.3308, 0.5007, 0.6009], ["C", 0.4946, 0.8325, 0.6005], ["C", 0.498, 0.3339, 0.6019], ["C", 0.661, 0.6658, 0.6024], ["C", 0.8278, 0.9991, 0.6], ["C", 0.6613, 0.1667, 0.6023], ["C", 0.8317, 0.5025, 0.6003], ["C", 0.9959, 0.8351, 0.6], ["C", 0.9954, 0.3339, 0.6007], ["Si", 0.1658, 0.6669, 0.5585], ["Si", 0.3326, 0.9999, 0.5582], ["Si", 0.1661, 0.1668, 0.5592], ["Si", 0.3333, 0.5001, 0.5586], ["Si", 0.499, 0.833, 0.5583], ["Si", 0.4998, 0.3335, 0.559], ["Si", 0.6652, 0.6662, 0.559], ["Si", 0.8323, 0.9995, 0.5581], ["Si", 0.6654, 0.1667, 0.559], ["Si", 0.8333, 0.5003, 0.5583], ["Si", 0.9994, 0.8336, 0.5581], ["Si", 0.9992, 0.3335, 0.5585], ["C", 0.1667, 0.5, 0.5444], ["C", 0.3333, 0.8333, 0.5444], ["C", 0.1667, 1.0, 0.5444], ["C", 0.3333, 0.3333, 0.5444], ["C", 0.5, 0.6667, 0.5444], ["C", 0.5, 0.1667, 0.5444], ["C", 0.6667, 0.5, 0.5444], ["C", 0.8333, 0.8333, 0.5444], ["C", 0.6667, 1.0, 0.5444], ["C", 0.8333, 0.3333, 0.5444], ["C", 0.0, 0.6667, 0.5444], ["C", 0.0, 0.1667, 0.5444], ["Si", 0.1667, 0.5, 0.5019], ["Si", 0.3333, 0.8333, 0.5019], ["Si", 0.1667, 1.0, 0.5019], ["Si", 0.3333, 0.3333, 0.5019], ["Si", 0.5, 0.6667, 0.5019], ["Si", 0.5, 0.1667, 0.5019], ["Si", 0.6667, 0.5, 0.5019], ["Si", 0.8333, 0.8333, 0.5019], ["Si", 0.6667, 1.0, 0.5019], ["Si", 0.8333, 0.3333, 0.5019], ["Si", 0.0, 0.6667, 0.5019], ["Si", 0.0, 0.1667, 0.5019], ["C", 0.1667, 0.6667, 0.4877], ["C", 0.3333, 0.0, 0.4877], ["C", 0.1667, 0.1667, 0.4877], ["C", 0.3333, 0.5, 0.4877], ["C", 0.5, 0.8333, 0.4877], ["C", 0.5, 0.3333, 0.4877], ["C", 0.6667, 0.6667, 0.4877], ["C", 0.8333, 0.0, 0.4877], ["C", 0.6667, 0.1667, 0.4877], ["C", 0.8333, 0.5, 0.4877], ["C", 0.0, 0.8333, 0.4877], ["C", 0.0, 0.3333, 0.4877], ["Si", 0.1667, 0.6667, 0.4454], ["Si", 0.3333, 0.0, 0.4454], ["Si", 0.1667, 0.1667, 0.4454], ["Si", 0.3333, 0.5, 0.4454], ["Si", 0.5, 0.8333, 0.4454], ["Si", 0.5, 0.3333, 0.4454], ["Si", 0.6667, 0.6667, 0.4454], ["Si", 0.8333, 0.0, 0.4454], ["Si", 0.6667, 0.1667, 0.4454], ["Si", 0.8333, 0.5, 0.4454], ["Si", 0.0, 0.8333, 0.4454], ["Si", 0.0, 0.3333, 0.4454], ["C", 1.0, 0.5, 0.4314], ["C", 0.1667, 0.8333, 0.4314], ["C", 0.0, 0.0, 0.4314], ["C", 0.1667, 0.3333, 0.4314], ["C", 0.3333, 0.6667, 0.4314], ["C", 0.3333, 0.1667, 0.4314], ["C", 0.5, 0.5, 0.4314], ["C", 0.6667, 0.8333, 0.4314], ["C", 0.5, 1.0, 0.4314], ["C", 0.6667, 0.3333, 0.4314], ["C", 0.8333, 0.6667, 0.4314], ["C", 0.8333, 0.1667, 0.4314], ["Si", 1.0, 0.5, 0.3889], ["Si", 0.1667, 0.8333, 0.3889], ["Si", 0.0, 0.0, 0.3889], ["Si", 0.1667, 0.3333, 0.3889], ["Si", 0.3333, 0.6667, 0.3889], ["Si", 0.3333, 0.1667, 0.3889], ["Si", 0.5, 0.5, 0.3889], ["Si", 0.6667, 0.8333, 0.3889], ["Si", 0.5, 1.0, 0.3889], ["Si", 0.6667, 0.3333, 0.3889], ["Si", 0.8333, 0.6667, 0.3889], ["Si", 0.8333, 0.1667, 0.3889], ["C", 0.1667, 0.6667, 0.3748], ["C", 0.3333, 0.0, 0.3748], ["C", 0.1667, 0.1667, 0.3748], ["C", 0.3333, 0.5, 0.3748], ["C", 0.5, 0.8333, 0.3748], ["C", 0.5, 0.3333, 0.3748], ["C", 0.6667, 0.6667, 0.3748], ["C", 0.8333, 0.0, 0.3748], ["C", 0.6667, 0.1667, 0.3748], ["C", 0.8333, 0.5, 0.3748], ["C", 0.0, 0.8333, 0.3748], ["C", 0.0, 0.3333, 0.3748], ["H", 0.1667, 0.6667, 0.3508], ["H", 0.3333, 0.0, 0.3508], ["H", 0.1667, 0.1667, 0.3508], ["H", 0.3333, 0.5, 0.3508], ["H", 0.5, 0.8333, 0.3508], ["H", 0.5, 0.3333, 0.3508], ["H", 0.6667, 0.6667, 0.3508], ["H", 0.8333, 0.0, 0.3508], ["H", 0.6667, 0.1667, 0.3508], ["H", 0.8333, 0.5, 0.3508], ["H", 0.0, 0.8333, 0.3508], ["H", 0.0, 0.3333, 0.3508], ["Si", 0.0032, 0.4949, 0.0002], ["Si", 0.1749, 0.8374, 0.998], ["Si", 0.0016, 0.9998, 0.9999], ["Si", 0.1701, 0.332, 0.0009], ["Si", 0.3356, 0.6653, 0.9993], ["Si", 0.3373, 0.1642, 0.9987], ["Si", 0.5053, 0.4999, 0.0005], ["Si", 0.6716, 0.8325, 0.0008], ["Si", 0.506, 0.0036, 0.9994], ["Si", 0.6706, 0.3333, 0.0006], ["Si", 0.8353, 0.667, 0.0006], ["Si", 0.8394, 0.1645, 0.0005], ["C", 0.1694, 0.6672, 0.0126], ["C", 0.3387, 0.0006, 0.014], ["C", 0.1714, 0.1654, 0.0133], ["C", 0.3378, 0.5004, 0.0134], ["C", 0.5026, 0.8337, 0.0126], ["C", 0.5023, 0.3314, 0.0137], ["C", 0.6692, 0.6663, 0.0149], ["C", 0.8358, 0.9983, 0.0153], ["C", 0.6718, 0.1678, 0.0137], ["C", 0.8371, 0.5, 0.0138], ["C", 0.0051, 0.8332, 0.0127], ["C", 0.004, 0.3311, 0.0154], ["Si", 0.1671, 0.6671, 0.0558], ["Si", 0.3341, 0.0, 0.0562], ["Si", 0.1675, 0.1662, 0.0561], ["Si", 0.3341, 0.5002, 0.0563], ["Si", 0.5001, 0.8335, 0.056], ["Si", 0.5, 0.3324, 0.0563], ["Si", 0.6671, 0.6667, 0.0568], ["Si", 0.8338, 0.9998, 0.0568], ["Si", 0.6674, 0.1669, 0.0564], ["Si", 0.8339, 0.4998, 0.0564], ["Si", 0.0011, 0.8332, 0.0558], ["Si", 0.0004, 0.3325, 0.0569], ["C", 0.1667, 0.5, 0.0705], ["C", 0.3333, 0.8333, 0.0705], ["C", 0.1667, 1.0, 0.0705], ["C", 0.3333, 0.3333, 0.0705], ["C", 0.5, 0.6667, 0.0705], ["C", 0.5, 0.1667, 0.0705], ["C", 0.6667, 0.5, 0.0705], ["C", 0.8333, 0.8333, 0.0705], ["C", 0.6667, 1.0, 0.0705], ["C", 0.8333, 0.3333, 0.0705], ["C", 0.0, 0.6667, 0.0705], ["C", 0.0, 0.1667, 0.0705], ["Si", 0.1667, 0.5, 0.113], ["Si", 0.3333, 0.8333, 0.113], ["Si", 0.1667, 1.0, 0.113], ["Si", 0.3333, 0.3333, 0.113], ["Si", 0.5, 0.6667, 0.113], ["Si", 0.5, 0.1667, 0.113], ["Si", 0.6667, 0.5, 0.113], ["Si", 0.8333, 0.8333, 0.113], ["Si", 0.6667, 1.0, 0.113], ["Si", 0.8333, 0.3333, 0.113], ["Si", 0.0, 0.6667, 0.113], ["Si", 0.0, 0.1667, 0.113], ["C", 0.1667, 0.6667, 0.1271], ["C", 0.3333, 0.0, 0.1271], ["C", 0.1667, 0.1667, 0.1271], ["C", 0.3333, 0.5, 0.1271], ["C", 0.5, 0.8333, 0.1271], ["C", 0.5, 0.3333, 0.1271], ["C", 0.6667, 0.6667, 0.1271], ["C", 0.8333, 0.0, 0.1271], ["C", 0.6667, 0.1667, 0.1271], ["C", 0.8333, 0.5, 0.1271], ["C", 0.0, 0.8333, 0.1271], ["C", 0.0, 0.3333, 0.1271], ["Si", 0.1667, 0.6667, 0.1695], ["Si", 0.3333, 0.0, 0.1695], ["Si", 0.1667, 0.1667, 0.1695], ["Si", 0.3333, 0.5, 0.1695], ["Si", 0.5, 0.8333, 0.1695], ["Si", 0.5, 0.3333, 0.1695], ["Si", 0.6667, 0.6667, 0.1695], ["Si", 0.8333, 0.0, 0.1695], ["Si", 0.6667, 0.1667, 0.1695], ["Si", 0.8333, 0.5, 0.1695], ["Si", 0.0, 0.8333, 0.1695], ["Si", 0.0, 0.3333, 0.1695], ["C", 1.0, 0.5, 0.1835], ["C", 0.1667, 0.8333, 0.1835], ["C", 0.0, 0.0, 0.1835], ["C", 0.1667, 0.3333, 0.1835], ["C", 0.3333, 0.6667, 0.1835], ["C", 0.3333, 0.1667, 0.1835], ["C", 0.5, 0.5, 0.1835], ["C", 0.6667, 0.8333, 0.1835], ["C", 0.5, 1.0, 0.1835], ["C", 0.6667, 0.3333, 0.1835], ["C", 0.8333, 0.6667, 0.1835], ["C", 0.8333, 0.1667, 0.1835], ["Si", 1.0, 0.5, 0.226], ["Si", 0.1667, 0.8333, 0.226], ["Si", 0.0, 0.0, 0.226], ["Si", 0.1667, 0.3333, 0.226], ["Si", 0.3333, 0.6667, 0.226], ["Si", 0.3333, 0.1667, 0.226], ["Si", 0.5, 0.5, 0.226], ["Si", 0.6667, 0.8333, 0.226], ["Si", 0.5, 1.0, 0.226], ["Si", 0.6667, 0.3333, 0.226], ["Si", 0.8333, 0.6667, 0.226], ["Si", 0.8333, 0.1667, 0.226], ["C", 0.1667, 0.6667, 0.2401], ["C", 0.3333, 0.0, 0.2401], ["C", 0.1667, 0.1667, 0.2401], ["C", 0.3333, 0.5, 0.2401], ["C", 0.5, 0.8333, 0.2401], ["C", 0.5, 0.3333, 0.2401], ["C", 0.6667, 0.6667, 0.2401], ["C", 0.8333, 0.0, 0.2401], ["C", 0.6667, 0.1667, 0.2401], ["C", 0.8333, 0.5, 0.2401], ["C", 0.0, 0.8333, 0.2401], ["C", 0.0, 0.3333, 0.2401], ["H", 0.1667, 0.6667, 0.2641], ["H", 0.3333, 0.0, 0.2641], ["H", 0.1667, 0.1667, 0.2641], ["H", 0.3333, 0.5, 0.2641], ["H", 0.5, 0.8333, 0.2641], ["H", 0.5, 0.3333, 0.2641], ["H", 0.6667, 0.6667, 0.2641], ["H", 0.8333, 0.0, 0.2641], ["H", 0.6667, 0.1667, 0.2641], ["H", 0.8333, 0.5, 0.2641], ["H", 0.0, 0.8333, 0.2641], ["H", 0.0, 0.3333, 0.2641], ["O", 0.1515, 0.8525, 0.6514], ["Ta", 0.0001, 0.0407, 0.8777], ["Ta", 0.9285, 0.4749, 0.8904], ["O", 0.671, 0.3384, 0.9622], ["Ta", 0.5575, 0.5924, 0.8717], ["O", 0.6458, 0.8476, 0.6517], ["O", 0.7791, 0.3317, 0.8659], ["O", 0.6622, 0.0899, 0.7505], ["N", 0.7225, 0.618, 0.8049], ["Ta", 0.2781, 0.0805, 0.8536], ["N", 0.8335, 0.4627, 0.8119], ["O", 0.2773, 0.0464, 0.898], ["O", 0.6936, 0.3676, 0.6519], ["O", 0.4856, 0.4544, 0.8378], ["O", 0.0713, 0.924, 0.8576], ["Ta", 0.9253, 0.354, 0.802], ["O", 0.008, 0.6145, 0.8587], ["Ta", 0.8114, 0.0167, 0.6807], ["O", 0.6976, 0.0076, 0.9159], ["O", 0.4798, 0.6712, 0.6976], ["O", 0.1386, 0.9775, 0.6991], ["Ta", 0.6117, 0.3919, 0.8173], ["O", 0.5251, 0.4973, 0.9639], ["Ta", 0.35, 0.0124, 0.9339], ["O", 0.8398, 0.3763, 0.7079], ["O", 0.8287, 0.1495, 0.6505], ["O", 0.6837, 0.8347, 0.964], ["O", 0.3446, 0.542, 0.8601], ["O", 0.4442, 0.1181, 0.7114], ["Al", 0.2135, 0.9153, 0.7843], ["O", 0.518, 0.0259, 0.9619], ["Ta", 0.6863, 0.953, 0.8356], ["O", 0.938, 0.0781, 0.7605], ["O", 0.2941, 0.016, 0.8163], ["O", 0.5485, 0.1488, 0.9122], ["O", 0.4962, 0.2251, 0.8511], ["Al", 0.9761, 0.344, 0.7221], ["N", 0.2029, 0.21, 0.8541], ["O", 0.1641, 0.3609, 0.6513], ["N", 0.6767, 0.8799, 0.7927], ["O", 0.1636, 0.3328, 0.9642], ["Ta", 0.6764, 0.4974, 0.9403], ["Al", 0.4764, 0.8134, 0.6749], ["N", 0.5177, 0.3252, 0.783], ["Ta", 0.0018, 0.9787, 0.7369], ["O", 0.6115, 0.7765, 0.8545], ["Ta", 0.9078, 0.6629, 0.829], ["Ta", 0.0196, 0.3283, 0.9379], ["O", 0.8748, 0.8871, 0.9046], ["O", 0.3201, 0.6652, 0.652], ["O", 0.3336, 0.6585, 0.9621], ["O", 0.0831, 0.3947, 0.8269], ["Ta", 0.826, 0.5061, 0.6832], ["O", 0.4826, 0.66, 0.9069], ["Ta", 0.3088, 0.0011, 0.6795], ["Al", 0.4146, 0.3949, 0.7623], ["N", 0.8757, 0.0466, 0.8508], ["Ta", 0.4849, 0.9882, 0.7311], ["O", 0.0023, 0.5077, 0.6523], ["Al", 0.685, 0.1447, 0.9368], ["Al", 0.6078, 0.1802, 0.8736], ["O", 0.3394, 0.8366, 0.9136], ["Ta", 0.4873, 0.5042, 0.6965], ["O", 0.8153, 0.6546, 0.9637], ["O", 0.3528, 0.8522, 0.6992], ["O", 0.4603, 0.9678, 0.6516], ["O", 0.5351, 0.5836, 0.7536], ["N", 0.8406, 0.1584, 0.9619], ["O", 0.5801, 0.0281, 0.8531], ["O", 0.3511, 0.9089, 0.762], ["O", 0.8462, 0.6771, 0.6508], ["O", 0.5721, 0.4766, 0.9042], ["Ta", 0.6947, 0.72, 0.7752], ["O", 0.3427, 0.1506, 0.652], ["O", 0.0026, 0.4698, 0.9644], ["O", 0.1364, 0.4725, 0.7066], ["O", 0.6253, 0.959, 0.6997], ["O", 0.9684, 0.3589, 0.7621], ["O", 0.7876, 0.1583, 0.8059], ["O", 0.0119, 0.1676, 0.9122], ["O", 0.4771, 0.4803, 0.6537], ["Ta", 0.8263, 0.9717, 0.9373], ["N", 0.1194, 0.4978, 0.9085], ["O", 0.9875, 0.9989, 0.9638], ["O", 0.3645, 0.3579, 0.7234], ["O", 0.1561, 0.0052, 0.7596], ["O", 0.3453, 0.1512, 0.9616], ["O", 0.7528, 0.6322, 0.8602], ["O", 0.9685, 0.6853, 0.6973], ["O", 0.9308, 0.1635, 0.7072], ["O", 0.8409, 0.3011, 0.9179], ["Al", 0.7715, 0.0543, 0.773], ["O", 0.2049, 0.8637, 0.9614], ["O", 0.6692, 0.5224, 0.7015], ["Ta", 0.2622, 0.3906, 0.8325], ["Ta", 0.3178, 0.6571, 0.9204], ["O", 0.9626, 0.9765, 0.6514], ["O", 0.8687, 0.8871, 0.7003], ["O", 0.297, 0.3899, 0.7913], ["Al", 0.1582, 0.5041, 0.6693], ["Al", 0.9797, 0.832, 0.6746], ["O", 0.0541, 0.7706, 0.8012], ["O", 0.871, 0.7989, 0.7534], ["O", 0.8482, 0.5548, 0.9142]]}, "definitions": "The barrier for holes is the channel's valence edge less the insulator's, and that for electrons is the insulator's conduction edge less the channel's. By our own rule, the glass's valence edge passes over one filled level for every 20 anions, which in oxides usually puts it 0.2 to 0.7 eV under the highest, and with nitrogen can put it further. Its conduction edge passes over up to as many empty levels that are spread over fewer than ten atoms.", "run_times": ["r²SCAN and HSE06 on the channel's crystal (8 atoms): 8 s on 16 vCPUs (Intel Xeon).", "melt, quench and vibrations of the glass with PET-MAD, 6 runs (102 atoms): 2,187 to 3,170 s each on 4 vCPUs (AMD EPYC).", "r²SCAN relaxation of the glass in the DFT code, 6 runs (102 atoms): 123 to 400 s each on 16 vCPUs (AMD EPYC, Intel Xeon).", "levels of the glass in the DFT code, once with HSE06 and twice with dielectric-dependent PBE0, 6 runs (102 atoms): 228 to 389 s each on 16 vCPUs (AMD EPYC, Intel Xeon).", "melt and quench of the insulator on the channel with PET-MAD, 10 runs (272 atoms): 1,093 to 1,656 s each on 16 vCPUs (AMD EPYC, Intel Xeon).", "r²SCAN relaxation of the stack in the DFT code, 10 runs (368 atoms): 179 to 360 s each on 16 vCPUs (AMD EPYC, Intel Xeon)."]}